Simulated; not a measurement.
{"formula": "Bi2Sb2Te3Se3", "space_group": "R3m", "property": "infrared spectrum", "method": {"name": "r²SCAN+rVV10, from the harmonic vibrations at Γ and the Born charges, with the response to a field in r²SCAN", "program": "dft", "known_error": "In our tests of r²SCAN on 200 measured infrared and Raman lines of 41 crystals, half of the frequencies were within 1.6% and nine in ten within 7%, soft ones worst, but no intensity was compared with a measurement."}, "notes": ["By symmetry, the optical modes are 9A1 + 9E, seen in both Raman and infrared spectra.", "Only a few kinds of bond are examined in naming a mode's motion, so it may also stretch others.", "The lines are at their harmonic, transverse frequencies. Stability away from Γ wasn't calculated. Intensities are areas, averaged over directions and for a mole of the formula as it's written. A relative one has the largest as 100. Brackets give the direction of the field that is absorbed. Only the main shares of the kinetic energy are given.", "r²SCAN can greatly overstate the polar distortion of a salt of Pb or Bi, and the frequencies and the static permittivity may then be well off.", "The remaining notes are on the crystal's structure and ground state.", "The ground state's two gaps alone don't show whether spin–orbit coupling has inverted the bands.", "Without spin–orbit coupling, the gap in r²SCAN+rVV10 of a compound of Pb, Bi or Po can be far wider than the real one, as it is in PbTe and Bi₂Te₃.", "With spin–orbit coupling a gap in r²SCAN+rVV10 is usually too narrow, unless the bands are inverted, so it needn't be nearer the real one than the gap without."], "caution": "Some of these results are doubtful; see the notes after them.", "structure": {"cell": {"a": 4.212, "c": 60.521}, "sites": [["Bi", "3a", 0, 0, 0], ["Bi", "3a", 0, 0, 0.4959], ["Sb", "3a", 0, 0, 0.1018], ["Sb", "3a", 0, 0, 0.6058], ["Te", "3a", 0, 0, 0.1924], ["Te", "3a", 0, 0, 0.4069], ["Te", "3a", 0, 0, 0.9106], ["Se", "3a", 0, 0, 0.3023], ["Se", "3a", 0, 0, 0.6919], ["Se", "3a", 0, 0, 0.7984]], "relaxed_in": "r²SCAN+rVV10", "starting_structure": "a calculated one from the Materials Project"}, "values": {"infrared_active_lines": 18, "strongest_line_cm-1": 73, "its_intensity_km_per_mol": 5313, "total_intensity_km_per_mol": 6082, "highest_polar_longitudinal_frequency_cm-1": 185, "lines": [{"frequency_cm-1": 15, "symmetry": "E (⊥ c)", "relative_intensity": 0, "raman_active": true, "kinetic_energy": "Bi 38%, Te 25%, Sb 23%"}, {"frequency_cm-1": 26, "symmetry": "A1 (∥ c)", "relative_intensity": 0, "raman_active": true, "kinetic_energy": "Bi 34%, Te 27%, Se 19%"}, {"frequency_cm-1": 39, "symmetry": "E (⊥ c)", "relative_intensity": 0, "raman_active": true, "kinetic_energy": "Bi 33%, Sb 33%, Te 32%"}, {"frequency_cm-1": 41, "symmetry": "E (⊥ c)", "relative_intensity": 0, "raman_active": true, "kinetic_energy": "Bi 38%, Sb 31%, Te 26%"}, {"frequency_cm-1": 62, "symmetry": "A1 (∥ c)", "relative_intensity": 0, "raman_active": true, "kinetic_energy": "Te 51%, Bi 24%, Sb 22%"}, {"frequency_cm-1": 70, "symmetry": "A1 (∥ c)", "relative_intensity": 0, "raman_active": true, "kinetic_energy": "Te 40%, Bi 28%, Sb 21%"}, {"frequency_cm-1": 73, "symmetry": "E (⊥ c)", "relative_intensity": 100, "raman_active": true, "kinetic_energy": "Se 45%, Sb 26%, Bi 18%", "motion": "stretches Bi–Se"}, {"frequency_cm-1": 88, "symmetry": "E (⊥ c)", "relative_intensity": 3, "raman_active": true, "kinetic_energy": "Se 41%, Te 22%, Sb 19%", "motion": "stretches Bi–Se"}, {"frequency_cm-1": 113, "symmetry": "E (⊥ c)", "relative_intensity": 1, "raman_active": true, "kinetic_energy": "Te 61%, Sb 16%"}, {"frequency_cm-1": 120, "symmetry": "E (⊥ c)", "relative_intensity": 0, "raman_active": true, "kinetic_energy": "Te 51%, Sb 22%, Se 22%", "motion": "stretches Sb–Te"}, {"frequency_cm-1": 123, "symmetry": "E (⊥ c)", "relative_intensity": 0, "raman_active": true, "kinetic_energy": "Se 49%, Te 41%"}, {"frequency_cm-1": 133, "symmetry": "E (⊥ c)", "relative_intensity": 0, "raman_active": true, "kinetic_energy": "Se 93%", "motion": "stretches Bi–Se"}, {"frequency_cm-1": 138, "symmetry": "A1 (∥ c)", "relative_intensity": 4, "raman_active": true, "kinetic_energy": "Se 79%, Te 19%", "motion": "stretches Bi–Se"}, {"frequency_cm-1": 144, "symmetry": "A1 (∥ c)", "relative_intensity": 2, "raman_active": true, "kinetic_energy": "Se 61%, Te 30%", "motion": "stretches Bi–Se"}, {"frequency_cm-1": 156, "symmetry": "A1 (∥ c)", "relative_intensity": 3, "raman_active": true, "kinetic_energy": "Se 33%, Bi 32%, Te 31%", "motion": "stretches Bi–Se"}, {"frequency_cm-1": 168, "symmetry": "A1 (∥ c)", "relative_intensity": 0, "raman_active": true, "kinetic_energy": "Se 53%, Bi 34%", "motion": "stretches Bi–Se"}, {"frequency_cm-1": 181, "symmetry": "A1 (∥ c)", "relative_intensity": 0, "raman_active": true, "kinetic_energy": "Sb 52%, Te 33%", "motion": "stretches Sb–Te"}, {"frequency_cm-1": 185, "symmetry": "A1 (∥ c)", "relative_intensity": 0, "raman_active": true, "kinetic_energy": "Sb 58%, Te 29%", "motion": "stretches Sb–Te"}]}, "ground_state": {"method": "r²SCAN+rVV10", "program": "dft", "energy_above_hull_meV_per_atom": 2, "magnetic_order": "none"}, "notes_on_the_results": {"notes": ["The Born charges, as means over directions and each element's atoms, are 5.72 for Bi, 5.45 for Sb, −2.71 for Te and −4.74 for Se. A line's dipole needn't follow from the mean Born charges, since their principal values run from 2.88 to 7.51 for Bi, from 2.39 to 7.17 for Sb, from −3.94 to −0.29 for Te and from −6.17 to −1.28 for Se.", "The lowest vibration at Γ, at 15 cm⁻¹, is too near zero to tell whether the crystal would distort.", "Spin–orbit coupling more than halves the gap in r²SCAN+rVV10, so these values, which leave it out, may be far off."]}, "run_times": {"this_property": ["r²SCAN+rVV10 finite-difference Γ-point phonons with their ground state (10 atoms, 169 k-points): 3.9 min on 16 vCPUs (Intel Xeon).", "r²SCAN DFPT permittivity and Born charges with their ground state (10 atoms, 169 k-points, further k-points of its own for the field's response): 7.4 min on 4 vCPUs (Intel Xeon 6975P-C).", "Together these used 92 vCPU-minutes."]}}